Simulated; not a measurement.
{"material": "amorphous Ge₀.₇Y₀.₃O₁.₈₅ on GaN", "family": "amorphous insulators on GaN and silicon carbide", "design": {"channel": "GaN", "host": "Ge", "guest": "Y", "share": 0.3, "nitrogen": 0}, "what": "one periodic stack of amorphous Ge₀.₇Y₀.₃O₁.₈₅ and GaN(0001), with two interfaces", "formula": "Ga120Y12Ge28H18N120O83", "method": "Quenched from the melt with the learned potential PET-MAD, and partly relaxed in r²SCAN with the channel's inner planes held. The barriers use this stack's line-up, HSE06 edges for the channel, and dielectric-dependent PBE0 edges for the vibrating glass. The channel is two mirrored halves, whose backs are capped with hydrogen and face each other across a gap.", "check_against_measurements": {"summary": "Barriers for holes were compared with 18 photoemission values from three groups, mostly of simple oxides on GaN. A change of insulator within one group's values was 0.63 eV off, against 1.03 eV for predicting no change, but among the metal oxides alone it was hardly better than predicting no change. Barriers for electrons failed the same check (1.6 eV off, no better than no change), and oxynitrides, the interface's own dipole and the other properties are unchecked.", "properties": {"barrier for holes": {"bar": "missed, with an error in a change of 0.63 eV, where 0.5 was allowed and predicting no change gives 1.03", "least_change_taken_as_resolved": "0.65 eV"}}, "failed": {"barrier for electrons": "an error in a change of 1.63 eV, against a bar of 0.50 and 1.60 for predicting no change"}}, "known_limit": "Against 12 measured cases on GaN and SiC, ten of this method's conduction edges were within about 0.8 eV, as often high as low. MgO's was about 3 eV too low, and that of an oxide of Al and Ti 1.5 eV too high. So a change in the barrier for electrons between insulators was no better than predicting none.", "caveats": ["By our own rule, a cell is partly crystallised if its cations' strongest Bragg peak is over half a perfect crystal's. Glassy ones have 0.15 to 0.4 of it, and some lie between.", "The hybrid's gaps of these glasses can miss those of real films by about 2 eV either way. Silica's is 9.9 eV against a measured 8.9 (Afanas'ev and Stesmans, 2000), and MgO's barriers on GaN are 2.3 eV for holes and 0.1 for electrons, against a measured 1.2 and 2.8 (Supardan and colleagues, 2019)."], "quench_ps": 13.8, "partly_crystallised": false, "strongest_bragg_peak_of_the_cations": 0.173, "barriers_ev": {"electrons": 1.11, "holes": 1.806}, "r2scan_gap_at_one_k_point_ev": 2.103, "largest_force_left_ev_angstrom": 0.073, "structure_from_learned_potential": {"lattice_angstrom": [[9.567, 5.524, 0.0], [-9.567, 5.524, 0.0], [0.0, 0.0, 47.082]], "sites_fractional": [["Ga", 0.0007, 0.4976, 0.5981], ["Ga", 0.168, 0.8292, 0.5968], ["Ga", 0.9971, 0.9927, 0.5983], ["Ga", 0.1693, 0.3348, 0.5978], ["Ga", 0.3345, 0.6636, 0.595], ["Ga", 0.3331, 0.1675, 0.5962], ["Ga", 0.5008, 0.4993, 0.5946], ["Ga", 0.6652, 0.8295, 0.5966], ["Ga", 0.5024, 0.9965, 0.5933], ["Ga", 0.6644, 0.33, 0.5929], ["Ga", 0.834, 0.6639, 0.5923], ["Ga", 0.8403, 0.1668, 0.5933], ["N", 0.1669, 0.6625, 0.5825], ["N", 0.3346, 0.9997, 0.5831], ["N", 0.1624, 0.1637, 0.5843], ["N", 0.3324, 0.4968, 0.5817], ["N", 0.5007, 0.8294, 0.5816], ["N", 0.4994, 0.3318, 0.5813], ["N", 0.6663, 0.6651, 0.5812], ["N", 0.8333, 0.9961, 0.5826], ["N", 0.6697, 0.1647, 0.5812], ["N", 0.8337, 0.4949, 0.582], ["N", 0.0047, 0.833, 0.5819], ["N", 0.0053, 0.3352, 0.5825], ["Ga", 0.1664, 0.6659, 0.5412], ["Ga", 0.3328, 0.9998, 0.5411], ["Ga", 0.1653, 0.1663, 0.5419], ["Ga", 0.3326, 0.4992, 0.5407], ["Ga", 0.5003, 0.8321, 0.5404], ["Ga", 0.4995, 0.3333, 0.5402], ["Ga", 0.6661, 0.6666, 0.5403], ["Ga", 0.8335, 0.9987, 0.5411], ["Ga", 0.6673, 0.1663, 0.5399], ["Ga", 0.8343, 0.4993, 0.5405], ["Ga", 0.0016, 0.8346, 0.5408], ["Ga", 0.0019, 0.3348, 0.5411], ["N", 0.0, 0.5, 0.5272], ["N", 0.1667, 0.8333, 0.5272], ["N", 0.0, 0.0, 0.5272], ["N", 0.1667, 0.3333, 0.5272], ["N", 0.3333, 0.6667, 0.5272], ["N", 0.3333, 0.1667, 0.5272], ["N", 0.5, 0.5, 0.5272], ["N", 0.6667, 0.8333, 0.5272], ["N", 0.5, 0.0, 0.5272], ["N", 0.6667, 0.3333, 0.5272], ["N", 0.8333, 0.6667, 0.5272], ["N", 0.8333, 0.1667, 0.5272], ["Ga", 0.0, 0.5, 0.4856], ["Ga", 0.1667, 0.8333, 0.4856], ["Ga", 0.0, 0.0, 0.4856], ["Ga", 0.1667, 0.3333, 0.4856], ["Ga", 0.3333, 0.6667, 0.4856], ["Ga", 0.3333, 0.1667, 0.4856], ["Ga", 0.5, 0.5, 0.4856], ["Ga", 0.6667, 0.8333, 0.4856], ["Ga", 0.5, 0.0, 0.4856], ["Ga", 0.6667, 0.3333, 0.4856], ["Ga", 0.8333, 0.6667, 0.4856], ["Ga", 0.8333, 0.1667, 0.4856], ["N", 0.1667, 0.6667, 0.472], ["N", 0.3333, 1.0, 0.472], ["N", 0.1667, 0.1667, 0.472], ["N", 0.3333, 0.5, 0.472], ["N", 0.5, 0.8333, 0.472], ["N", 0.5, 0.3333, 0.472], ["N", 0.6667, 0.6667, 0.472], ["N", 0.8333, 1.0, 0.472], ["N", 0.6667, 0.1667, 0.472], ["N", 0.8333, 0.5, 0.472], ["N", 0.0, 0.8333, 0.472], ["N", 1.0, 0.3333, 0.472], ["Ga", 0.1667, 0.6667, 0.4304], ["Ga", 0.3333, 1.0, 0.4304], ["Ga", 0.1667, 0.1667, 0.4304], ["Ga", 0.3333, 0.5, 0.4304], ["Ga", 0.5, 0.8333, 0.4304], ["Ga", 0.5, 0.3333, 0.4304], ["Ga", 0.6667, 0.6667, 0.4304], ["Ga", 0.8333, 1.0, 0.4304], ["Ga", 0.6667, 0.1667, 0.4304], ["Ga", 0.8333, 0.5, 0.4304], ["Ga", 0.0, 0.8333, 0.4304], ["Ga", 1.0, 0.3333, 0.4304], ["N", 0.0, 0.5, 0.4168], ["N", 0.1667, 0.8333, 0.4168], ["N", 0.0, 0.0, 0.4168], ["N", 0.1667, 0.3333, 0.4168], ["N", 0.3333, 0.6667, 0.4168], ["N", 0.3333, 0.1667, 0.4168], ["N", 0.5, 0.5, 0.4168], ["N", 0.6667, 0.8333, 0.4168], ["N", 0.5, 0.0, 0.4168], ["N", 0.6667, 0.3333, 0.4168], ["N", 0.8333, 0.6667, 0.4168], ["N", 0.8333, 0.1667, 0.4168], ["Ga", 0.0, 0.5, 0.3753], ["Ga", 0.1667, 0.8333, 0.3753], ["Ga", 0.0, 0.0, 0.3753], ["Ga", 0.1667, 0.3333, 0.3753], ["Ga", 0.3333, 0.6667, 0.3753], ["Ga", 0.3333, 0.1667, 0.3753], ["Ga", 0.5, 0.5, 0.3753], ["Ga", 0.6667, 0.8333, 0.3753], ["Ga", 0.5, 0.0, 0.3753], ["Ga", 0.6667, 0.3333, 0.3753], ["Ga", 0.8333, 0.6667, 0.3753], ["Ga", 0.8333, 0.1667, 0.3753], ["N", 0.1667, 0.6667, 0.3617], ["N", 0.3333, 1.0, 0.3617], ["N", 0.1667, 0.1667, 0.3617], ["N", 0.3333, 0.5, 0.3617], ["N", 0.5, 0.8333, 0.3617], ["N", 0.5, 0.3333, 0.3617], ["N", 0.6667, 0.6667, 0.3617], ["N", 0.8333, 1.0, 0.3617], ["N", 0.6667, 0.1667, 0.3617], ["N", 0.8333, 0.5, 0.3617], ["N", 0.0, 0.8333, 0.3617], ["N", 1.0, 0.3333, 0.3617], ["H", 0.3333, 1.0, 0.34], ["H", 0.1667, 0.1667, 0.34], ["H", 0.3333, 0.5, 0.34], ["H", 0.5, 0.8333, 0.34], ["H", 0.6667, 0.6667, 0.34], ["H", 0.6667, 0.1667, 0.34], ["H", 0.8333, 0.5, 0.34], ["H", 0.0, 0.8333, 0.34], ["H", 1.0, 0.3333, 0.34], ["Ga", 0.0003, 0.5037, 0.9995], ["Ga", 0.1701, 0.8412, 0.9995], ["Ga", 0.0008, 0.0012, 0.0018], ["Ga", 0.1644, 0.3359, 0.0003], ["Ga", 0.3348, 0.6672, 0.9991], ["Ga", 0.3412, 0.1692, 0.9998], ["Ga", 0.4987, 0.4964, 0.0008], ["Ga", 0.6659, 0.8259, 0.9966], ["Ga", 0.4953, 0.994, 0.0002], ["Ga", 0.6691, 0.3319, 0.9974], ["Ga", 0.8392, 0.671, 0.003], ["Ga", 0.8293, 0.1616, 0.0001], ["N", 0.1676, 0.6708, 0.0126], ["N", 0.3354, 0.0025, 0.0146], ["N", 0.1715, 0.1709, 0.0124], ["N", 0.3318, 0.4989, 0.014], ["N", 0.5031, 0.8295, 0.013], ["N", 0.5071, 0.3348, 0.014], ["N", 0.6681, 0.6645, 0.0136], ["N", 0.8296, 0.9952, 0.0131], ["N", 0.6629, 0.164, 0.0125], ["N", 0.8332, 0.4987, 0.0131], ["N", 0.004, 0.8382, 0.0155], ["N", 0.9949, 0.3334, 0.0135], ["Ga", 0.1671, 0.6676, 0.0544], ["Ga", 0.3336, 0.0003, 0.0553], ["Ga", 0.1682, 0.1677, 0.0547], ["Ga", 0.3332, 0.5001, 0.0551], ["Ga", 0.5009, 0.8325, 0.0544], ["Ga", 0.5017, 0.3337, 0.055], ["Ga", 0.6665, 0.667, 0.055], ["Ga", 0.8317, 0.9985, 0.0547], ["Ga", 0.6657, 0.1666, 0.0544], ["Ga", 0.8329, 0.4988, 0.0549], ["Ga", 0.0014, 0.8343, 0.056], ["Ga", 0.9991, 0.3334, 0.055], ["N", 0.0, 0.5, 0.0688], ["N", 0.1667, 0.8333, 0.0688], ["N", 0.0, 0.0, 0.0688], ["N", 0.1667, 0.3333, 0.0688], ["N", 0.3333, 0.6667, 0.0688], ["N", 0.3333, 0.1667, 0.0688], ["N", 0.5, 0.5, 0.0688], ["N", 0.6667, 0.8333, 0.0688], ["N", 0.5, 0.0, 0.0688], ["N", 0.6667, 0.3333, 0.0688], ["N", 0.8333, 0.6667, 0.0688], ["N", 0.8333, 0.1667, 0.0688], ["Ga", 0.0, 0.5, 0.1103], ["Ga", 0.1667, 0.8333, 0.1103], ["Ga", 0.0, 0.0, 0.1103], ["Ga", 0.1667, 0.3333, 0.1103], ["Ga", 0.3333, 0.6667, 0.1103], ["Ga", 0.3333, 0.1667, 0.1103], ["Ga", 0.5, 0.5, 0.1103], ["Ga", 0.6667, 0.8333, 0.1103], ["Ga", 0.5, 0.0, 0.1103], ["Ga", 0.6667, 0.3333, 0.1103], ["Ga", 0.8333, 0.6667, 0.1103], ["Ga", 0.8333, 0.1667, 0.1103], ["N", 0.1667, 0.6667, 0.1239], ["N", 0.3333, 1.0, 0.1239], ["N", 0.1667, 0.1667, 0.1239], ["N", 0.3333, 0.5, 0.1239], ["N", 0.5, 0.8333, 0.1239], ["N", 0.5, 0.3333, 0.1239], ["N", 0.6667, 0.6667, 0.1239], ["N", 0.8333, 1.0, 0.1239], ["N", 0.6667, 0.1667, 0.1239], ["N", 0.8333, 0.5, 0.1239], ["N", 0.0, 0.8333, 0.1239], ["N", 1.0, 0.3333, 0.1239], ["Ga", 0.1667, 0.6667, 0.1655], ["Ga", 0.3333, 1.0, 0.1655], ["Ga", 0.1667, 0.1667, 0.1655], ["Ga", 0.3333, 0.5, 0.1655], ["Ga", 0.5, 0.8333, 0.1655], ["Ga", 0.5, 0.3333, 0.1655], ["Ga", 0.6667, 0.6667, 0.1655], ["Ga", 0.8333, 1.0, 0.1655], ["Ga", 0.6667, 0.1667, 0.1655], ["Ga", 0.8333, 0.5, 0.1655], ["Ga", 0.0, 0.8333, 0.1655], ["Ga", 1.0, 0.3333, 0.1655], ["N", 0.0, 0.5, 0.1791], ["N", 0.1667, 0.8333, 0.1791], ["N", 0.0, 0.0, 0.1791], ["N", 0.1667, 0.3333, 0.1791], ["N", 0.3333, 0.6667, 0.1791], ["N", 0.3333, 0.1667, 0.1791], ["N", 0.5, 0.5, 0.1791], ["N", 0.6667, 0.8333, 0.1791], ["N", 0.5, 0.0, 0.1791], ["N", 0.6667, 0.3333, 0.1791], ["N", 0.8333, 0.6667, 0.1791], ["N", 0.8333, 0.1667, 0.1791], ["Ga", 0.0, 0.5, 0.2207], ["Ga", 0.1667, 0.8333, 0.2207], ["Ga", 0.0, 0.0, 0.2207], ["Ga", 0.1667, 0.3333, 0.2207], ["Ga", 0.3333, 0.6667, 0.2207], ["Ga", 0.3333, 0.1667, 0.2207], ["Ga", 0.5, 0.5, 0.2207], ["Ga", 0.6667, 0.8333, 0.2207], ["Ga", 0.5, 0.0, 0.2207], ["Ga", 0.6667, 0.3333, 0.2207], ["Ga", 0.8333, 0.6667, 0.2207], ["Ga", 0.8333, 0.1667, 0.2207], ["N", 0.1667, 0.6667, 0.2342], ["N", 0.3333, 1.0, 0.2342], ["N", 0.1667, 0.1667, 0.2342], ["N", 0.3333, 0.5, 0.2342], ["N", 0.5, 0.8333, 0.2342], ["N", 0.5, 0.3333, 0.2342], ["N", 0.6667, 0.6667, 0.2342], ["N", 0.8333, 1.0, 0.2342], ["N", 0.6667, 0.1667, 0.2342], ["N", 0.8333, 0.5, 0.2342], ["N", 0.0, 0.8333, 0.2342], ["N", 1.0, 0.3333, 0.2342], ["H", 0.3333, 1.0, 0.2559], ["H", 0.1667, 0.1667, 0.2559], ["H", 0.3333, 0.5, 0.2559], ["H", 0.5, 0.8333, 0.2559], ["H", 0.6667, 0.6667, 0.2559], ["H", 0.6667, 0.1667, 0.2559], ["H", 0.8333, 0.5, 0.2559], ["H", 0.0, 0.8333, 0.2559], ["H", 1.0, 0.3333, 0.2559], ["O", 0.0284, 0.6217, 0.7449], ["O", 0.4154, 0.4321, 0.7968], ["Ge", 0.9971, 0.8404, 0.8844], ["Ge", 0.1267, 0.9858, 0.7678], ["O", 0.5771, 0.3082, 0.7725], ["O", 0.8835, 0.1348, 0.7701], ["O", 0.4841, 0.4795, 0.9623], ["O", 0.7364, 0.3489, 0.9584], ["Y", 0.3437, 0.8288, 0.6626], ["Ge", 0.1657, 0.5049, 0.9458], ["O", 0.3078, 0.7238, 0.7334], ["O", 0.9709, 0.9522, 0.8562], ["O", 0.5179, 0.4697, 0.8543], ["O", 0.4139, 0.9446, 0.8588], ["O", 0.2237, 0.7474, 0.815], ["Y", 0.9781, 0.4067, 0.8794], ["O", 0.8102, 0.1317, 0.9612], ["O", 0.6724, 0.8135, 0.6356], ["Y", 0.6827, 0.4993, 0.8855], ["O", 0.0091, 0.7384, 0.9178], ["Ge", 0.7272, 0.3647, 0.8212], ["O", 0.165, 0.4701, 0.91], ["Ge", 0.4183, 0.9651, 0.9302], ["O", 0.0182, 0.5279, 0.9577], ["O", 0.6637, 0.7826, 0.9581], ["O", 0.8418, 0.1907, 0.6329], ["Y", 0.8493, 0.7765, 0.8231], ["O", 0.81, 0.7304, 0.6815], ["O", 0.3153, 0.6354, 0.9606], ["O", 0.1817, 0.3762, 0.6378], ["O", 0.3389, 0.5528, 0.8438], ["O", 0.1649, 0.8874, 0.8709], ["O", 0.7952, 0.9789, 0.7196], ["Ge", 0.1679, 0.7583, 0.7274], ["O", 0.7536, 0.5055, 0.7344], ["Y", 0.6819, 0.1475, 0.7656], ["O", 0.3647, 0.6673, 0.6345], ["Ge", 0.9818, 0.2727, 0.8], ["Ge", 0.4409, 0.1812, 0.7939], ["O", 0.1828, 0.8984, 0.962], ["Ge", 0.3736, 0.2163, 0.9297], ["O", 0.6244, 0.2759, 0.6324], ["Ge", 0.677, 0.1521, 0.6444], ["O", 0.3127, 0.6086, 0.7909], ["O", 0.8347, 0.6685, 0.631], ["O", 0.8573, 0.4707, 0.9069], ["Ge", 0.3388, 0.5918, 0.7115], ["O", 0.3969, 0.4985, 0.685], ["Ge", 0.8925, 0.4722, 0.7283], ["O", 0.5628, 0.3711, 0.6827], ["O", 0.0553, 0.2415, 0.8789], ["O", 0.4807, 0.3063, 0.8997], ["Ge", 0.0674, 0.1364, 0.8525], ["O", 0.5362, 0.2519, 0.8269], ["O", 0.1214, 0.3401, 0.9618], ["Ge", 0.7435, 0.2121, 0.9381], ["Ge", 0.4851, 0.5526, 0.8266], ["Ge", 0.5912, 0.6212, 0.9408], ["O", 0.268, 0.13, 0.7864], ["Ge", 0.4753, 0.2566, 0.6562], ["O", 0.7858, 0.404, 0.8552], ["Ge", 0.6651, 0.4922, 0.7679], ["O", 0.1688, 0.6289, 0.8646], ["O", 0.0143, 0.2417, 0.7082], ["O", 0.2473, 0.1986, 0.8536], ["O", 0.5976, 0.5859, 0.7534], ["O", 0.5744, 0.9139, 0.7575], ["Ge", 0.816, 0.8057, 0.6482], ["Ge", 0.0292, 0.8692, 0.9453], ["Ge", 0.6147, 0.8859, 0.7237], ["O", 0.4374, 0.0903, 0.6728], ["O", 0.7604, 0.524, 0.8015], ["Ge", 0.3514, 0.5108, 0.6497], ["O", 0.1275, 0.3283, 0.7772], ["Y", 0.6201, 0.565, 0.705], ["O", 0.4172, 0.1955, 0.9635], ["O", 0.9752, 0.1422, 0.8224], ["O", 0.9682, 0.9577, 0.6369], ["Y", 0.0053, 0.354, 0.6709], ["O", 0.24, 0.2497, 0.9216], ["O", 0.3317, 0.192, 0.6347], ["O", 0.5378, 0.9914, 0.6327], ["O", 0.8507, 0.3186, 0.7431], ["O", 0.9308, 0.4893, 0.6922], ["O", 0.0556, 0.4257, 0.8256], ["O", 0.9094, 0.698, 0.9657], ["O", 0.543, 0.1473, 0.7326], ["Y", 0.3603, 0.8267, 0.7788], ["O", 0.7249, 0.5806, 0.9292], ["Y", 0.385, 0.1196, 0.8672], ["O", 0.2284, 0.5872, 0.6836], ["Ge", 0.301, 0.4611, 0.7748], ["O", 0.3311, 0.8075, 0.9106], ["O", 0.5877, 0.105, 0.9192], ["Ge", 0.2723, 0.8065, 0.8754], ["O", 0.0708, 0.0565, 0.741], ["O", 0.9957, 0.9962, 0.9625], ["O", 0.6326, 0.7069, 0.8176], ["O", 0.7218, 0.1976, 0.6801], ["O", 0.9886, 0.4966, 0.6368], ["Ge", 0.5601, 0.1124, 0.6993], ["Ge", 0.8837, 0.5687, 0.9377], ["O", 0.5298, 0.9362, 0.6967], ["Y", 0.3295, 0.4176, 0.8868], ["O", 0.8589, 0.6979, 0.8665], ["Ge", 0.2135, 0.595, 0.8272], ["O", 0.9952, 0.8733, 0.7896], ["O", 0.5157, 0.5879, 0.907], ["O", 0.3182, 0.4709, 0.7379], ["O", 0.4752, 0.0458, 0.7904], ["O", 0.0031, 0.9533, 0.9124], ["O", 0.8709, 0.2425, 0.9125], ["O", 0.3268, 0.0474, 0.9147], ["O", 0.5315, 0.7136, 0.7113], ["O", 0.2168, 0.8985, 0.7525], ["Ge", 0.9532, 0.1222, 0.7359], ["O", 0.4806, 0.486, 0.6332], ["Y", 0.0096, 0.1614, 0.9291], ["Y", 0.986, 0.6629, 0.6618], ["O", 0.1787, 0.8076, 0.6352], ["O", 0.4534, 0.9333, 0.9637], ["O", 0.1637, 0.8023, 0.6926], ["O", 0.8031, 0.2731, 0.8041]]}, "structure_after_r2scan": {"lattice_angstrom": [[9.567, 5.524, 0.0], [-9.567, 5.524, 0.0], [0.0, 0.0, 47.082]], "sites_fractional": [["Ga", 0.0008, 0.4992, 0.5983], ["Ga", 0.1675, 0.8304, 0.597], ["Ga", 0.9963, 0.9932, 0.5985], ["Ga", 0.1688, 0.3355, 0.5979], ["Ga", 0.334, 0.6649, 0.5952], ["Ga", 0.3325, 0.1687, 0.5962], ["Ga", 0.5016, 0.5008, 0.5946], ["Ga", 0.6649, 0.831, 0.5966], ["Ga", 0.502, 0.9975, 0.5939], ["Ga", 0.6638, 0.3308, 0.5935], ["Ga", 0.8335, 0.665, 0.5928], ["Ga", 0.8397, 0.168, 0.594], ["N", 0.1669, 0.6639, 0.5826], ["N", 0.3346, 0.001, 0.5833], ["N", 0.1618, 0.1644, 0.5843], ["N", 0.3326, 0.498, 0.5819], ["N", 0.5002, 0.8308, 0.5818], ["N", 0.4995, 0.333, 0.5815], ["N", 0.6665, 0.6668, 0.5812], ["N", 0.8332, 0.9979, 0.5827], ["N", 0.6693, 0.1659, 0.5815], ["N", 0.8331, 0.4959, 0.5823], ["N", 0.004, 0.8336, 0.582], ["N", 0.0048, 0.336, 0.5828], ["Ga", 0.1664, 0.6662, 0.5413], ["Ga", 0.3328, 0.9999, 0.5412], ["Ga", 0.165, 0.1663, 0.5419], ["Ga", 0.3326, 0.4994, 0.5408], ["Ga", 0.5003, 0.8324, 0.5405], ["Ga", 0.4996, 0.3334, 0.5403], ["Ga", 0.6663, 0.6669, 0.5403], ["Ga", 0.8336, 0.9992, 0.5412], ["Ga", 0.6672, 0.1665, 0.5401], ["Ga", 0.8341, 0.4995, 0.5407], ["Ga", 0.0015, 0.8346, 0.5409], ["Ga", 0.0017, 0.3349, 0.5412], ["N", 0.0, 0.5, 0.5272], ["N", 0.1667, 0.8333, 0.5272], ["N", 0.0, 0.0, 0.5272], ["N", 0.1667, 0.3333, 0.5272], ["N", 0.3333, 0.6667, 0.5272], ["N", 0.3333, 0.1667, 0.5272], ["N", 0.5, 0.5, 0.5272], ["N", 0.6667, 0.8333, 0.5272], ["N", 0.5, 0.0, 0.5272], ["N", 0.6667, 0.3333, 0.5272], ["N", 0.8333, 0.6667, 0.5272], ["N", 0.8333, 0.1667, 0.5272], ["Ga", 0.0, 0.5, 0.4856], ["Ga", 0.1667, 0.8333, 0.4856], ["Ga", 0.0, 0.0, 0.4856], ["Ga", 0.1667, 0.3333, 0.4856], ["Ga", 0.3333, 0.6667, 0.4856], ["Ga", 0.3333, 0.1667, 0.4856], ["Ga", 0.5, 0.5, 0.4856], ["Ga", 0.6667, 0.8333, 0.4856], ["Ga", 0.5, 0.0, 0.4856], ["Ga", 0.6667, 0.3333, 0.4856], ["Ga", 0.8333, 0.6667, 0.4856], ["Ga", 0.8333, 0.1667, 0.4856], ["N", 0.1667, 0.6667, 0.472], ["N", 0.3333, 1.0, 0.472], ["N", 0.1667, 0.1667, 0.472], ["N", 0.3333, 0.5, 0.472], ["N", 0.5, 0.8333, 0.472], ["N", 0.5, 0.3333, 0.472], ["N", 0.6667, 0.6667, 0.472], ["N", 0.8333, 1.0, 0.472], ["N", 0.6667, 0.1667, 0.472], ["N", 0.8333, 0.5, 0.472], ["N", 0.0, 0.8333, 0.472], ["N", 1.0, 0.3333, 0.472], ["Ga", 0.1667, 0.6667, 0.4304], ["Ga", 0.3333, 1.0, 0.4304], ["Ga", 0.1667, 0.1667, 0.4304], ["Ga", 0.3333, 0.5, 0.4304], ["Ga", 0.5, 0.8333, 0.4304], ["Ga", 0.5, 0.3333, 0.4304], ["Ga", 0.6667, 0.6667, 0.4304], ["Ga", 0.8333, 1.0, 0.4304], ["Ga", 0.6667, 0.1667, 0.4304], ["Ga", 0.8333, 0.5, 0.4304], ["Ga", 0.0, 0.8333, 0.4304], ["Ga", 1.0, 0.3333, 0.4304], ["N", 0.0, 0.5, 0.4168], ["N", 0.1667, 0.8333, 0.4168], ["N", 0.0, 0.0, 0.4168], ["N", 0.1667, 0.3333, 0.4168], ["N", 0.3333, 0.6667, 0.4168], ["N", 0.3333, 0.1667, 0.4168], ["N", 0.5, 0.5, 0.4168], ["N", 0.6667, 0.8333, 0.4168], ["N", 0.5, 0.0, 0.4168], ["N", 0.6667, 0.3333, 0.4168], ["N", 0.8333, 0.6667, 0.4168], ["N", 0.8333, 0.1667, 0.4168], ["Ga", 0.0, 0.5, 0.3753], ["Ga", 0.1667, 0.8333, 0.3753], ["Ga", 0.0, 0.0, 0.3753], ["Ga", 0.1667, 0.3333, 0.3753], ["Ga", 0.3333, 0.6667, 0.3753], ["Ga", 0.3333, 0.1667, 0.3753], ["Ga", 0.5, 0.5, 0.3753], ["Ga", 0.6667, 0.8333, 0.3753], ["Ga", 0.5, 0.0, 0.3753], ["Ga", 0.6667, 0.3333, 0.3753], ["Ga", 0.8333, 0.6667, 0.3753], ["Ga", 0.8333, 0.1667, 0.3753], ["N", 0.1667, 0.6667, 0.3617], ["N", 0.3333, 1.0, 0.3617], ["N", 0.1667, 0.1667, 0.3617], ["N", 0.3333, 0.5, 0.3617], ["N", 0.5, 0.8333, 0.3617], ["N", 0.5, 0.3333, 0.3617], ["N", 0.6667, 0.6667, 0.3617], ["N", 0.8333, 1.0, 0.3617], ["N", 0.6667, 0.1667, 0.3617], ["N", 0.8333, 0.5, 0.3617], ["N", 0.0, 0.8333, 0.3617], ["N", 1.0, 0.3333, 0.3617], ["H", 0.3333, 1.0, 0.34], ["H", 0.1667, 0.1667, 0.34], ["H", 0.3333, 0.5, 0.34], ["H", 0.5, 0.8333, 0.34], ["H", 0.6667, 0.6667, 0.34], ["H", 0.6667, 0.1667, 0.34], ["H", 0.8333, 0.5, 0.34], ["H", 0.0, 0.8333, 0.34], ["H", 1.0, 0.3333, 0.34], ["Ga", 0.9984, 0.5047, 0.9996], ["Ga", 0.1692, 0.8425, 0.9996], ["Ga", 0.0, 0.0029, 0.002], ["Ga", 0.163, 0.3376, 0.0002], ["Ga", 0.3334, 0.6681, 0.9993], ["Ga", 0.3399, 0.1706, 0.0001], ["Ga", 0.4976, 0.4974, 0.001], ["Ga", 0.6647, 0.8272, 0.997], ["Ga", 0.494, 0.9947, 0.0004], ["Ga", 0.6676, 0.3319, 0.9977], ["Ga", 0.8385, 0.6725, 0.0031], ["Ga", 0.8279, 0.1626, 0.0002], ["N", 0.1662, 0.6716, 0.0127], ["N", 0.3342, 0.0036, 0.0147], ["N", 0.1708, 0.1729, 0.0125], ["N", 0.3308, 0.5, 0.014], ["N", 0.5018, 0.8303, 0.0131], ["N", 0.5062, 0.3359, 0.0141], ["N", 0.6674, 0.6657, 0.0137], ["N", 0.8287, 0.9964, 0.0133], ["N", 0.6617, 0.1643, 0.0128], ["N", 0.8321, 0.5001, 0.0131], ["N", 0.0036, 0.8396, 0.0155], ["N", 0.9935, 0.3346, 0.0136], ["Ga", 0.1669, 0.6678, 0.0545], ["Ga", 0.3334, 0.0004, 0.0553], ["Ga", 0.1681, 0.1682, 0.0547], ["Ga", 0.3329, 0.5001, 0.0551], ["Ga", 0.5007, 0.8326, 0.0545], ["Ga", 0.5016, 0.3339, 0.055], ["Ga", 0.6664, 0.6671, 0.055], ["Ga", 0.8315, 0.9986, 0.0548], ["Ga", 0.6655, 0.1665, 0.0546], ["Ga", 0.8328, 0.499, 0.0549], ["Ga", 0.0013, 0.8345, 0.056], ["Ga", 0.9989, 0.3336, 0.055], ["N", 0.0, 0.5, 0.0688], ["N", 0.1667, 0.8333, 0.0688], ["N", 0.0, 0.0, 0.0688], ["N", 0.1667, 0.3333, 0.0688], ["N", 0.3333, 0.6667, 0.0688], ["N", 0.3333, 0.1667, 0.0688], ["N", 0.5, 0.5, 0.0688], ["N", 0.6667, 0.8333, 0.0688], ["N", 0.5, 0.0, 0.0688], ["N", 0.6667, 0.3333, 0.0688], ["N", 0.8333, 0.6667, 0.0688], ["N", 0.8333, 0.1667, 0.0688], ["Ga", 0.0, 0.5, 0.1103], ["Ga", 0.1667, 0.8333, 0.1103], ["Ga", 0.0, 0.0, 0.1103], ["Ga", 0.1667, 0.3333, 0.1103], ["Ga", 0.3333, 0.6667, 0.1103], ["Ga", 0.3333, 0.1667, 0.1103], ["Ga", 0.5, 0.5, 0.1103], ["Ga", 0.6667, 0.8333, 0.1103], ["Ga", 0.5, 0.0, 0.1103], ["Ga", 0.6667, 0.3333, 0.1103], ["Ga", 0.8333, 0.6667, 0.1103], ["Ga", 0.8333, 0.1667, 0.1103], ["N", 0.1667, 0.6667, 0.1239], ["N", 0.3333, 1.0, 0.1239], ["N", 0.1667, 0.1667, 0.1239], ["N", 0.3333, 0.5, 0.1239], ["N", 0.5, 0.8333, 0.1239], ["N", 0.5, 0.3333, 0.1239], ["N", 0.6667, 0.6667, 0.1239], ["N", 0.8333, 1.0, 0.1239], ["N", 0.6667, 0.1667, 0.1239], ["N", 0.8333, 0.5, 0.1239], ["N", 0.0, 0.8333, 0.1239], ["N", 1.0, 0.3333, 0.1239], ["Ga", 0.1667, 0.6667, 0.1655], ["Ga", 0.3333, 1.0, 0.1655], ["Ga", 0.1667, 0.1667, 0.1655], ["Ga", 0.3333, 0.5, 0.1655], ["Ga", 0.5, 0.8333, 0.1655], ["Ga", 0.5, 0.3333, 0.1655], ["Ga", 0.6667, 0.6667, 0.1655], ["Ga", 0.8333, 1.0, 0.1655], ["Ga", 0.6667, 0.1667, 0.1655], ["Ga", 0.8333, 0.5, 0.1655], ["Ga", 0.0, 0.8333, 0.1655], ["Ga", 1.0, 0.3333, 0.1655], ["N", 0.0, 0.5, 0.1791], ["N", 0.1667, 0.8333, 0.1791], ["N", 0.0, 0.0, 0.1791], ["N", 0.1667, 0.3333, 0.1791], ["N", 0.3333, 0.6667, 0.1791], ["N", 0.3333, 0.1667, 0.1791], ["N", 0.5, 0.5, 0.1791], ["N", 0.6667, 0.8333, 0.1791], ["N", 0.5, 0.0, 0.1791], ["N", 0.6667, 0.3333, 0.1791], ["N", 0.8333, 0.6667, 0.1791], ["N", 0.8333, 0.1667, 0.1791], ["Ga", 0.0, 0.5, 0.2207], ["Ga", 0.1667, 0.8333, 0.2207], ["Ga", 0.0, 0.0, 0.2207], ["Ga", 0.1667, 0.3333, 0.2207], ["Ga", 0.3333, 0.6667, 0.2207], ["Ga", 0.3333, 0.1667, 0.2207], ["Ga", 0.5, 0.5, 0.2207], ["Ga", 0.6667, 0.8333, 0.2207], ["Ga", 0.5, 0.0, 0.2207], ["Ga", 0.6667, 0.3333, 0.2207], ["Ga", 0.8333, 0.6667, 0.2207], ["Ga", 0.8333, 0.1667, 0.2207], ["N", 0.1667, 0.6667, 0.2342], ["N", 0.3333, 1.0, 0.2342], ["N", 0.1667, 0.1667, 0.2342], ["N", 0.3333, 0.5, 0.2342], ["N", 0.5, 0.8333, 0.2342], ["N", 0.5, 0.3333, 0.2342], ["N", 0.6667, 0.6667, 0.2342], ["N", 0.8333, 1.0, 0.2342], ["N", 0.6667, 0.1667, 0.2342], ["N", 0.8333, 0.5, 0.2342], ["N", 0.0, 0.8333, 0.2342], ["N", 1.0, 0.3333, 0.2342], ["H", 0.3333, 1.0, 0.2559], ["H", 0.1667, 0.1667, 0.2559], ["H", 0.3333, 0.5, 0.2559], ["H", 0.5, 0.8333, 0.2559], ["H", 0.6667, 0.6667, 0.2559], ["H", 0.6667, 0.1667, 0.2559], ["H", 0.8333, 0.5, 0.2559], ["H", 0.0, 0.8333, 0.2559], ["H", 1.0, 0.3333, 0.2559], ["O", 0.0223, 0.6215, 0.7445], ["O", 0.4065, 0.4349, 0.7973], ["Ge", 0.9912, 0.8461, 0.8843], ["Ge", 0.1187, 0.9894, 0.7681], ["O", 0.5665, 0.3116, 0.7718], ["O", 0.8786, 0.1409, 0.7708], ["O", 0.4819, 0.4818, 0.9625], ["O", 0.7305, 0.3459, 0.959], ["Y", 0.3381, 0.8293, 0.6632], ["Ge", 0.1608, 0.5084, 0.9458], ["O", 0.3017, 0.7279, 0.734], ["O", 0.9657, 0.9595, 0.8566], ["O", 0.5102, 0.4732, 0.8546], ["O", 0.4086, 0.9487, 0.8598], ["O", 0.2175, 0.7518, 0.8154], ["Y", 0.9719, 0.4096, 0.8796], ["O", 0.806, 0.1317, 0.9614], ["O", 0.6698, 0.8172, 0.6356], ["Y", 0.6767, 0.5041, 0.8856], ["O", 0.0058, 0.7431, 0.9175], ["Ge", 0.7206, 0.3694, 0.8214], ["O", 0.1594, 0.4737, 0.9102], ["Ge", 0.4106, 0.9673, 0.9308], ["O", 0.0141, 0.532, 0.9578], ["O", 0.6591, 0.7839, 0.9585], ["O", 0.8396, 0.1929, 0.6336], ["Y", 0.8402, 0.7876, 0.8235], ["O", 0.8032, 0.7342, 0.6821], ["O", 0.3115, 0.6365, 0.9609], ["O", 0.1819, 0.3774, 0.6379], ["O", 0.331, 0.5568, 0.8445], ["O", 0.1583, 0.8918, 0.8709], ["O", 0.788, 0.9889, 0.7204], ["Ge", 0.1611, 0.7611, 0.7275], ["O", 0.7479, 0.5111, 0.7346], ["Y", 0.6745, 0.1488, 0.7662], ["O", 0.3597, 0.6678, 0.635], ["Ge", 0.9754, 0.2784, 0.8003], ["Ge", 0.4339, 0.1861, 0.7938], ["O", 0.1802, 0.8991, 0.962], ["Ge", 0.3696, 0.2207, 0.9299], ["O", 0.6228, 0.2779, 0.6332], ["Ge", 0.6748, 0.153, 0.6452], ["O", 0.3087, 0.614, 0.7915], ["O", 0.8303, 0.6694, 0.6315], ["O", 0.8528, 0.4751, 0.9069], ["Ge", 0.3326, 0.5971, 0.712], ["O", 0.3905, 0.5052, 0.6849], ["Ge", 0.8838, 0.4737, 0.728], ["O", 0.5535, 0.3716, 0.6835], ["O", 0.0509, 0.2468, 0.8794], ["O", 0.4765, 0.3101, 0.8999], ["Ge", 0.0627, 0.1434, 0.8527], ["O", 0.5295, 0.257, 0.8267], ["O", 0.1165, 0.3435, 0.962], ["Ge", 0.737, 0.2112, 0.9385], ["Ge", 0.4763, 0.5558, 0.827], ["Ge", 0.5871, 0.6235, 0.9409], ["O", 0.2591, 0.1306, 0.7875], ["Ge", 0.472, 0.2577, 0.6566], ["O", 0.7781, 0.4078, 0.8555], ["Ge", 0.6578, 0.4955, 0.768], ["O", 0.1611, 0.6335, 0.865], ["O", 0.0113, 0.2496, 0.709], ["O", 0.2423, 0.2046, 0.8543], ["O", 0.5911, 0.5908, 0.7539], ["O", 0.5682, 0.9145, 0.7586], ["Ge", 0.8119, 0.8078, 0.6486], ["Ge", 0.0276, 0.8739, 0.9453], ["Ge", 0.608, 0.8893, 0.7246], ["O", 0.4294, 0.0912, 0.6732], ["O", 0.7515, 0.526, 0.8016], ["Ge", 0.3522, 0.5124, 0.649], ["O", 0.1212, 0.3354, 0.7773], ["Y", 0.613, 0.5686, 0.7053], ["O", 0.4115, 0.1968, 0.9636], ["O", 0.969, 0.1488, 0.823], ["O", 0.966, 0.9575, 0.6371], ["Y", 0.0088, 0.3628, 0.6715], ["O", 0.2362, 0.2547, 0.9221], ["O", 0.3308, 0.198, 0.6345], ["O", 0.5339, 0.9931, 0.6334], ["O", 0.8397, 0.3203, 0.7432], ["O", 0.9208, 0.4893, 0.6919], ["O", 0.0488, 0.4304, 0.8258], ["O", 0.9063, 0.7029, 0.9655], ["O", 0.5319, 0.1428, 0.7333], ["Y", 0.3527, 0.8311, 0.7792], ["O", 0.7205, 0.5823, 0.9294], ["Y", 0.3806, 0.1249, 0.8671], ["O", 0.2171, 0.5902, 0.6851], ["Ge", 0.2951, 0.4667, 0.7749], ["O", 0.3211, 0.8097, 0.9112], ["O", 0.5811, 0.1048, 0.9196], ["Ge", 0.265, 0.8109, 0.8759], ["O", 0.0632, 0.0615, 0.7416], ["O", 0.9965, 0.0013, 0.9629], ["O", 0.6228, 0.7115, 0.8184], ["O", 0.7134, 0.1965, 0.6809], ["O", 0.9896, 0.5012, 0.6369], ["Ge", 0.5511, 0.112, 0.6998], ["Ge", 0.8827, 0.5762, 0.9373], ["O", 0.5212, 0.9359, 0.6974], ["Y", 0.3229, 0.4204, 0.8869], ["O", 0.85, 0.7049, 0.8666], ["Ge", 0.2064, 0.5992, 0.8278], ["O", 0.9881, 0.8783, 0.7902], ["O", 0.5111, 0.5897, 0.9072], ["O", 0.3127, 0.475, 0.738], ["O", 0.4684, 0.0504, 0.7909], ["O", 0.9966, 0.9561, 0.9127], ["O", 0.8656, 0.2459, 0.9129], ["O", 0.3214, 0.0513, 0.9149], ["O", 0.5255, 0.7165, 0.7125], ["O", 0.2063, 0.8997, 0.7529], ["Ge", 0.9478, 0.1296, 0.7365], ["O", 0.4848, 0.4926, 0.6334], ["Y", 0.0051, 0.1651, 0.9291], ["Y", 0.9828, 0.6655, 0.6619], ["O", 0.1762, 0.8102, 0.6354], ["O", 0.4499, 0.9351, 0.964], ["O", 0.1578, 0.8064, 0.6928], ["O", 0.7959, 0.2776, 0.8044]]}, "definitions": "The barrier for holes is the channel's valence edge less the insulator's, and that for electrons is the insulator's conduction edge less the channel's. By our own rule, the glass's valence edge passes over one filled level for every 20 anions, which in oxides usually puts it 0.2 to 0.7 eV under the highest, and with nitrogen can put it further. Its conduction edge passes over up to as many empty levels that are spread over fewer than ten atoms.", "run_times": ["r²SCAN and HSE06 on the channel's crystal (4 atoms): 11 s on 16 vCPUs (Intel Xeon).", "melt, quench and vibrations of the glass with PET-MAD, 6 runs (114 atoms): 2,127 to 2,451 s each on 4 vCPUs (AMD EPYC).", "r²SCAN relaxation of the glass in the DFT code, 6 runs (114 atoms): 154 to 641 s each on 16 vCPUs (AMD EPYC).", "levels of the glass in the DFT code, once with HSE06 and twice with dielectric-dependent PBE0, 6 runs (114 atoms): 334 to 1,002 s each on 16 vCPUs (AMD EPYC, Intel Xeon).", "melt and quench of the insulator on the channel with PET-MAD, 10 runs (291 atoms): 1,271 to 1,868 s each on 16 vCPUs (AMD EPYC).", "r²SCAN relaxation of the stack in the DFT code, 10 runs (381 atoms): 328 to 844 s each on 16 vCPUs (AMD EPYC, Intel Xeon)."]}